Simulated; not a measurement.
{"formula": "CaCuP2", "space_group": "Cmcm", "property": "relaxed structure and formation energy", "method": {"name": "r²SCAN", "program": "dft", "known_error": "On compounds other than oxides and halides in our tests, it missed measured formation enthalpies by 0.06 eV per atom and volumes by 1.6% on average. Its competing phases and elements may have used any of our builds. Put on one zero, their energies agreed within 0.13 meV per atom in nine of ten, but about one magnetic run in fifty ended in another state."}, "notes": ["A learned potential took the relaxation's first steps, and DFT finished it. No distortion of lower symmetry was looked for, except any that an order of spins or orbitals brings, so the crystal may be unstable against one.", "The hull is built from a list of measured and predicted phases of these elements, in the same method. Most of those were relaxed by a learned potential and then loosely by DFT, which in a few left the potential's cell as it was.", "In our tests the cohesive energies of 22 transition metals missed by 0.4 eV per atom on average, and a compound carries its elements' errors in proportion.", "The states at the Fermi level are averaged over about 0.1 eV.", "A label such as P1 counts that element's sites, in the structure's order.", "The formation energy is relative to fcc Ca, fcc Cu and black P (measured enthalpies usually start from red P or else from white P, which lies higher).", "Our list of phases has no other structure of this formula, so none was compared."], "structure": {"cell": {"a": 4.119, "b": 15.545, "c": 4.339}, "sites": [["Ca", "4c", 0, 0.1045, 0.25], ["Cu", "4c", 0, 0.322, 0.25], ["P", "4c", 0, 0.4704, 0.25], ["P", "4c", 0, 0.7471, 0.25]], "relaxed_in": "r²SCAN", "before_relaxation": {"source": "a calculated one from the Alexandria database", "space_group": "Cmcm", "cell": {"a": 4.232, "b": 15.737, "c": 4.233}, "sites": [["Ca", "4c", 0, 0.105, 0.25], ["Cu", "4c", 0, 0.3219, 0.25], ["P", "4c", 0, 0.4683, 0.25], ["P", "4c", 0, 0.7498, 0.25]]}}, "values": {"formation_energy_eV_per_atom": -0.668, "energy_above_hull_meV_per_atom": 121, "cohesive_energy_eV_per_atom": 3.85, "band_gap_eV": 0.0, "states_at_fermi_level_per_eV_per_atom": 0.25, "unenhanced_sommerfeld_coefficient_mJ_per_K2_per_mol_of_atoms": 0.59, "density_g_per_cm3": 3.96, "volume_Å3_per_atom": 17.36, "magnetic_order": "none", "dimensions_of_bonding": 3, "is_polar": false, "nearest_neighbours_Å": {"Cu–P": 2.31, "Ca–P": 2.93}, "neighbours": {"Ca": "10 P at 2.93 to 3.21 Å and 4 Cu at 3.20 Å", "Cu": "5 P (1 at 2.31, 2 at 2.37 and 2 at 2.42 Å) [distorted CuP₅ square pyramid]", "P1": "1 Cu at 2.31 Å, 2 P at 2.36 Å and 6 Ca (2 at 2.93 and 4 at 3.21 Å)", "P2": "4 Cu (2 at 2.37 and 2 at 2.42 Å) and 4 Ca (2 at 3.03 and 2 at 3.17 Å)"}, "shortest_distances_of_other_pairs_Å": {"Cu–Cu": 3.74, "Ca–Ca": 3.91}, "lowest_mixture_of_other_formulas": [{"formula": "Ca2Cu3P4", "space_group": "Ibam", "share_of_atoms": 0.75, "formation_energy_eV_per_atom": -0.733, "structure_is_from": "OQMD"}, {"formula": "Ca5P8", "space_group": "C2/m", "share_of_atoms": 0.155, "formation_energy_eV_per_atom": -1.081, "structure_is_from": "the Materials Project"}, {"formula": "CaP3", "space_group": "P-1", "share_of_atoms": 0.095, "formation_energy_eV_per_atom": -0.753, "structure_is_from": "the Materials Project"}], "energy_above_that_mixture_meV_per_atom": 121}, "notes_on_the_results": {"notes": ["Through its 10 P, Ca shares faces with 6 Ca and 5 Cu, edges with 8 Ca, and corners with 4 Ca and 6 Cu. Through its 5 P, Cu shares faces with 5 Ca, edges with 4 Cu, and corners with 6 Ca and 4 Cu (Cu–P–Cu 121 to 127°).", "No moments survive from a start with parallel spins."]}, "run_times": {"relaxation_and_ground_state": ["The learned potential PET-MAD, first guess at the structure, which DFT may not use (8 atoms): 13 s on 4 vCPUs (AMD EPYC).", "r²SCAN single point, 4 runs (8 atoms): from 8 s (216 k-points, light settings) to 22 s (672 k-points) on 4 vCPUs (AMD EPYC), summing to 53 s.", "r²SCAN relaxation, 2 runs (8 atoms, 6 steps): 7 s (280 k-points) and 14 s (672 k-points) on 16 vCPUs (AMD EPYC).", "r²SCAN single point with band energies (8 atoms, 336 k-points, bands at 302 k-points): 8 s on 16 vCPUs (AMD EPYC).", "Together these used 12 vCPU-minutes."]}}